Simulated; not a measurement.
{"property": "core-level binding energies and their shifts (XPS)", "surface": "bare NiSi(010), in the setting Pnma, whose b is the shortest axis", "species": "HF (hydrogen fluoride), after a reaction on the surface. It is split into F (bonded to the surface's Si) and H (bonded to the surface's Si). Within the adsorbate 1 F–H bond opened.", "structure_from": "r²SCAN+rVV10 in our DFT code relaxed it, after a search with a learned potential. That search was for the whole adsorbate and met this product on the way, so other products may lie lower, and the barrier to it wasn't calculated. In that functional it lies at -2.55 eV from the clean slab and the free adsorbate.", "series": ["Core levels of the products of the adsorption of the hydrides of C, N, O and F on bare NiSi(010), in the setting Pnma, whose b is the shortest axis, changing the element", "Core levels of the products of the adsorption of the hydrogen halides on bare NiSi(010), in the setting Pnma, whose b is the shortest axis, changing the halogen", "Core levels of the products of the adsorption of fluorinating gases on bare NiSi(010), in the setting Pnma, whose b is the shortest axis, changing the gas", "Core levels of the products of the adsorption of HF on bare silicides and aluminides, changing the compound"], "slab": "The slab was cut from the bulk crystal, with 5 atomic layers. The lowest 2 are held at the bulk's places. Here its cell has 40 Ni, 40 Si, F and H in all, on 1.13 nm², which makes 0.89 of the added species per nm². This five-layer slab takes a (1×2) distortion of up to 0.5 Å, which is calculated and not a measured one, and an adsorbate can change it. The clean face is metastable, as a rearranged form of a slab of 80 atoms lies about 0.1 eV lower in r²SCAN+rVV10.", "definition": "A binding energy is the energy that takes one electron out of that atom's core shell, with the other electrons relaxed and the nuclei held, as in the main line of an X-ray photoelectron spectrum (XPS). It counts from the Fermi level. For a shift from a gas, the clean face's work function is added. A shift is this line less the other, so that a positive one is a higher binding energy. Its initial-state part is the change in the depth of the shell's Kohn–Sham level without a hole, and its final-state part is the rest, which is negative where the hole is better screened. Satellites, multiplets and vibrations are left out.", "method": "Plane-wave PAW DFT in VASP 6.6.1, in r²SCAN, RPBE and PBEsol, all on that one structure, with a cutoff of 450 eV, real-space projectors, Gaussian smearing of 0.15 eV, a shifted 3×3 mesh, and the Coulomb kernel cut off across the vacuum. The PAW files are Ni, Si_GW, F and H. Each energy is the difference of two self-consistent total energies, with and without the hole (ΔSCF). The hole is spherical and has no spin, and the rest of the core is frozen. The runs have no spin. The electron goes to the Fermi level. Our own classical correction, for a charge and its mirror image with the calculated dipole, takes out the repulsion of the hole's periodic images. Charges are Bader's, from critic2, and count the hole's own. They're only a rough guide to a shift, since a hole makes its atom's basin swell, and the border between two atoms of one element moves easily. So a species' gain of Bader electrons overstates what the hole draws from the slab, most of all where its atom is bonded to the surface. A bond here is a distance within about 0.4 Å of the sum of two covalent radii.", "scale": "The calculation gives only differences, so each functional is made to match one measured line of each element, which no shift depends on: F 1s at 694.31 eV in HF gas (as given by Beach, 1985); Si 2p3/2 at 107.1 eV in SiH4 gas (our estimate from the 107.3 eV that Ozaki et al., 2016 give for Si 2p, which we take for the doublet's centre); Ni 2p3/2 at 852.8 eV from the Fermi level in NiAl (as given by Hsu et al., 1988).", "known_errors": "Our lab check was on faces of metals, clean and with atoms or small molecules. r²SCAN missed 19 measured shifts of the substrate's own top atoms by 0.07 eV on average, or 20% of their mean size (RPBE by 0.06 eV and PBEsol by 0.06 eV), and by 0.1 at most, and had the right sign in 15 of the 15 of 0.2 eV or more. It missed 34 binding energies by 0.20 eV on average, or 0.05% (RPBE by 0.26 eV and PBEsol by 0.27 eV), and by 0.7 at most. In a change of those from one species or surface to another it missed by 0.29 eV, or 23% of the changes' mean size. That met our own marks. It had no case like this one, with such a species on this sort of substrate, so these values' errors may be larger. The scale of Ni is set in a metallic crystal, and carries over to other materials less well. On such scales r²SCAN's binding energies of gases were off from measurements by -0.1 to +0.1 eV for Sn, -1.2 to -0.3 eV for Ti, -1.1 to -0.3 eV for Cr, +0.3 to +0.4 eV for Fe and +0.2 to +0.9 eV for Co (at most 0.3%), and no other element was tested. A distance between such a line and another element's has that error too, and shifts between like compounds should be surer. On the molecules by which we chose the PAW files, r²SCAN's shifts differed on average from those of all-electron PySCF, whose whole core relaxes, by 0.03 eV for F (3%; 8 molecules; 0.01 eV in the final-state part alone), 0.18 eV for Si (7%; 6 molecules; 0.11 eV in the final-state part alone) and 0.08 eV for Ni (8%; 3 molecules; 0.23 eV in the final-state part alone). In tests on Al, Cu or Ru, a line moved by 0.02 eV on average and 0.07 at most with the holes twice as far apart, at the same coverage (6 holes, in PBEsol); by 0.01 eV on average and 0.02 at most with a finer k-mesh (6 holes, in PBEsol); by 0.04 eV on average and 0.14 at most with a cutoff of 600 eV and exact projectors (6 holes, in r²SCAN). At the top of a tall species the holes' distance moved one by 0.11 eV. No thicker slab of a metal was tested. No shift of a surface species from a free molecule was checked against measurements, and such a one also has the error of the face's vacuum level. The lines are for this coverage, and include the field of the species in the other cells. In three PBEsol tests outside metals, a quarter of the coverage moved a line by 0.14 to 0.37 eV, or 14 to 27% of the species' change to the vacuum level. A line also depends on its structure: bonds 0.02 Å shorter moved one molecule's Hf 4f by 0.22 eV.", "substrate": {"about": "Its own lines are of a hole in a supercell of 96 atoms of the bulk crystal, at the slab's calculated lattice. The scales' crystals have lattices of their own, so even a pure metal's line can differ a little from the one that sets its scale.", "binding_energy_eV": {"Ni 2p3/2": {"r²SCAN": 853.74, "RPBE": 853.68, "PBEsol": 853.66}, "Si 2p3/2": {"r²SCAN": 99.57, "RPBE": 99.68, "PBEsol": 99.77}}, "clean_face's_work_function_eV": {"r²SCAN": 4.72, "RPBE": 4.54, "PBEsol": 4.73}, "work_function_with_the_species_in_r²SCAN_eV": 4.95}, "lines": [{"line": "F 1s", "atom": "F1", "which_is": "F, bonded to Si of the surface", "atoms_like_it_with_itself": 1, "bond_lengths_ang": {"surface Si": [1.61]}, "height_over_the_clean_face's_outermost_heavy_atom_ang": 1.6, "binding_energy_eV": {"r²SCAN": 685.06, "RPBE": 685.0, "PBEsol": 685.07}, "shifts": [{"from": "free HF's F bonded to H", "eV": {"r²SCAN": -4.53, "RPBE": -4.77, "PBEsol": -4.51}, "initial-state_part_in_r²SCAN_eV": 0.01, "final-state_part_in_r²SCAN_eV": -4.54}], "in_r²SCAN": {"bader_charge_without_and_with_the_hole_e": [-0.87, -0.08], "species'_gain_of_bader_electrons_with_the_hole": 0.22, "correction_for_the_hole's_images_already_included_eV": -0.02}}, {"line": "Si 2p3/2", "atom": "Si2", "which_is": "surface Si bonded to 4 Ni and Si, and to F of the species", "atoms_like_it_with_itself": 1, "bond_lengths_ang": {"Ni": [2.26, 2.37, 2.42, 2.43], "Si": [2.49], "species F": [1.61]}, "height_over_the_clean_face's_outermost_heavy_atom_ang": 0.1, "binding_energy_eV": {"r²SCAN": 100.06, "RPBE": 100.11, "PBEsol": 100.19}, "shifts": [{"from": "the substrate's own line", "eV": {"r²SCAN": 0.49, "RPBE": 0.43, "PBEsol": 0.43}, "initial-state_part_in_r²SCAN_eV": 0.2, "final-state_part_in_r²SCAN_eV": 0.29}], "in_r²SCAN": {"bader_charge_without_and_with_the_hole_e": [1.07, 0.41], "correction_for_the_hole's_images_already_included_eV": 0.0}}, {"line": "Si 2p3/2", "atom": "Si3", "which_is": "surface Si bonded to H, 4 Ni and Si", "atoms_like_it_with_itself": 1, "bond_lengths_ang": {"H": [1.49], "Ni": [2.27, 2.41, 2.44, 2.46], "Si": [2.46]}, "height_over_the_clean_face's_outermost_heavy_atom_ang": 0.1, "binding_energy_eV": {"r²SCAN": 99.09, "RPBE": 99.2, "PBEsol": 99.3}, "shifts": [{"from": "the substrate's own line", "eV": {"r²SCAN": -0.47, "RPBE": -0.48, "PBEsol": -0.47}, "initial-state_part_in_r²SCAN_eV": -0.57, "final-state_part_in_r²SCAN_eV": 0.1}], "in_r²SCAN": {"bader_charge_without_and_with_the_hole_e": [0.87, -0.07], "correction_for_the_hole's_images_already_included_eV": 0.0}}], "agreement_of_the_functionals": {"shifts_whose_sign_they_agree_on": 3, "shifts_whose_sign_they_disagree_on": 0, "their_mean_span": "0.11 eV, or 6% of the shifts' mean size"}, "clean_face's_top_atoms'_binding_energies_in_r²SCAN_eV": ["Si bonded to 4 Ni and Si, 0.0 Å deep: 98.99", "Si bonded to 5 Ni, 0.0 Å deep: 99.49", "Si bonded to 6 Ni and Si, 1.7 Å deep: 99.35"], "structure": {"about": "In Å, with z along the outward normal. The atoms with lines are numbered, and the rest of the species and the slab's nearest atoms follow.", "cell_ang": [[10.179, 0.0, 0.0], [0.0, 11.095, 0.0], [0.0, 0.0, 19.0]], "atoms": ["F1 0.00 0.00 0.00", "Si2 -0.32 0.57 -1.47", "Si3 2.23 -2.05 -1.46", "H 2.61 -1.48 -0.13", "Ni -2.01 2.07 -1.64", "Ni 0.54 -3.56 -1.62", "Ni -1.89 -0.45 -2.94", "Ni 0.67 -1.04 -2.99", "Ni 0.54 2.83 -1.74", "Ni 3.08 -4.32 -1.72", "Ni 3.18 -0.43 -3.04", "Si 4.06 -2.64 -3.01", "Si 1.54 1.16 -3.01", "Si 1.52 -4.51 -3.32", "Si -1.03 3.05 -3.32", "Si -0.28 0.07 -4.79", "Si 2.26 -1.56 -4.82", "Si -0.93 -2.65 -3.05"]}, "run_times": ["the ground state of a slab in VASP, in PBEsol and then RPBE and then r²SCAN (82 atoms): 1,185 s on 16 vCPUs (Intel Xeon).", "a core hole of a slab in VASP, in PBEsol and then RPBE and then r²SCAN, 3 runs (82 atoms): 914 to 1,894 s each on 16 vCPUs (AMD EPYC, Intel Xeon)."]}